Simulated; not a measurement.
{"material": "amorphous SiO₂/largely crystalline HfO₂ with an oxide layer of 75% Al and 25% Po", "family": "dipole layers between amorphous silica and largely crystalline hafnia", "design": {"dopant": "Po", "codopant": "Al", "share": 75}, "added_cations_1e14_per_cm2": {"Al": 5.44, "Po": 1.81}, "method": "Learned potentials made this structure. NEP89 quenched the two films, and PET-MAD relaxed them, and then, with every mass set to 25 u, melted the middle of the stack at 5000 K, held it at 3200 K for 4.5 ps, cooled it to 1400 K in 9 ps and then to 100 K, and relaxed it. r²SCAN at 500 eV (PAW, Γ point, dipole correction) then relaxed it for up to 12 steps, towards 0.12 eV/Å. Atoms tagged 0 stayed where the potentials put them, and those tagged 2 moved as one body. The undoped stacks' and crystalline oxides' values were calculated beforehand in the DFT code, with the same PAW files. A threshold shift is the vacuum step of a blank, which is the same stack with a layer of HfO₂, less this stack's.", "check_against_measurements": "This method missed its check: for six elements, differences between mean shifts were 0.32 V off, where 0.25 was allowed and predicting no change gives 0.44. That supports a large change's direction, and not its size. The other quantities are unchecked. Measured with Al alone, in other stacks: +40 mV for each 10¹⁴/cm² (Suarez-Segovia et al., IEEE Electron Device Letters), and +0.12 V for 0.56 nm of its oxide (Zheng et al., IEEE Transactions on Electron Devices, 2022). No measured shift was compared for Po.", "limits": "There is no silicon channel, gate metal or fixed charge, and the layer was put at the interface by hand. The potentials have no explicit long-range electrostatics. PET-MAD's energies favour large dipoles more than r²SCAN's do, so it probably exaggerates differences between layers. The slab's free faces can set its gap. The melt's height is fixed by an assumed volume for each oxide, which the added thickness mostly repeats.", "note": "This is one small glass. Its step scatters from glass to glass by 0.6 to 1.2 V, depending on the layer, so only the mean of many is a prediction. A state's shares are as the DFT code divides it among the atoms, and another division would give other shares.", "zero_of_the_shifts": "The blank only adds HfO₂ to HfO₂, which should shift nothing, yet its vacuum step lies 0.26 ± 0.05 V from that of the stack with no layer, for an unknown cause. So the zero of these shifts is unsure by about that much, and those from the blank were mostly more negative than the measured ones.", "threshold_shift_of_all_cells_V": {"mean": -0.368, "standard_error": 0.079, "cells": 126, "mean_from_the_stack_with_no_layer": -0.106}, "r2SCAN": {"vacuum_step_hafnia_less_silica_eV": -1.964, "slab_gap_eV": 3.524, "highest_filled_state_shares": {"O": 0.89, "Si": 0.01, "Hf": 0.02, "Po": 0.07, "Al": 0.01}, "lowest_empty_state_shares": {"O": 0.47, "Si": 0.01, "Hf": 0.04, "Po": 0.47, "Al": 0.01}, "threshold_shift_V": 0.958, "largest_force_left_eV_per_angstrom": 0.057, "dopants": {"Al": {"effective_coordination_number": 4.27, "oxygen_bond_angstrom": 1.793, "share_of_its_oxygens_on_Si": 0.19, "share_of_its_oxygens_on_Hf": 0.71}, "Po": {"effective_coordination_number": 3.75, "oxygen_bond_angstrom": 2.119, "share_of_its_oxygens_on_Si": 0.0, "share_of_its_oxygens_on_Hf": 0.5}}, "Si_O_Si_bridges": 41, "oxygens_on_one_Si": 14, "O_O_bonds": 0}, "structure_from_the_learned_potentials": {"cell_angstrom": [10.5, 10.5, 29.0], "elements": "O Si O Si O O O O O O Si O Si O O O O Si O Si O O O Si O O Si O O O O Si Si Si O O Si O Si O O O O O O O Si Si Si O Si O Si Si O Si O O O O Si O Si Si O O O O O O Si O O Hf O O Hf Hf Hf Hf O Hf O O Hf O Hf Hf Hf Hf O Hf O O O Hf O O Hf Hf O O O O O O O O O O O Hf Hf O O O O O Hf O Hf Hf O Hf Hf O O O Hf O O O O O O O Hf O O O O O O O O Po Al Al O O O O O Al O O Al O Al O Al Po O O O", "tags": "011100111010010010100100011001100000111000110001110100000111101111111011211212222112122221111221122112222122121211212221211211122221121111121211111111111111111111111", "positions_angstrom": [[3.092, 1.121, 7.71], [1.546, 4.478, 12.979], [5.531, 5.99, 9.466], [6.708, 8.56, 11.126], [2.183, 6.984, 5.919], [3.866, 6.94, 7.959], [1.78, 2.342, 9.507], [0.068, 10.307, 11.76], [5.171, 0.542, 12.876], [9.058, 6.115, 8.628], [1.548, 9.82, 11.28], [5.565, 9.463, 7.552], [1.804, 0.98, 8.675], [10.198, 6.776, 10.734], [3.583, 2.873, 5.896], [0.832, 9.074, 6.557], [0.771, 4.754, 9.358], [8.568, 6.41, 7.118], [1.789, 10.213, 9.699], [7.041, 9.083, 8.113], [3.903, 4.361, 8.193], [8.679, 3.931, 12.926], [1.005, 6.893, 8.23], [4.42, 4.039, 6.679], [9.868, 6.897, 6.228], [7.205, 6.994, 11.283], [7.898, 2.55, 12.684], [9.535, 0.22, 5.549], [8.294, 2.97, 8.178], [1.398, 3.616, 11.646], [7.548, 9.372, 12.221], [8.001, 0.454, 6.082], [0.483, 0.132, 6.284], [3.167, 1.306, 6.105], [6.786, 10.088, 5.344], [8.024, 4.979, 6.495], [4.061, 4.552, 11.774], [9.978, 7.98, 13.229], [6.557, 4.622, 18.938], [7.524, 7.674, 7.359], [7.779, 2.079, 5.903], [0.487, 0.898, 7.731], [7.204, 9.025, 9.671], [2.749, 10.361, 12.162], [7.997, 10.326, 7.611], [5.934, 3.531, 6.885], [3.774, 6.914, 6.315], [8.257, 3.132, 9.86], [4.803, 2.058, 13.034], [5.135, 8.728, 11.28], [7.532, 3.424, 6.827], [3.14, 4.862, 13.09], [3.947, 5.738, 9.066], [5.308, 9.598, 5.954], [4.627, 8.132, 5.603], [0.841, 7.464, 6.706], [4.285, 0.281, 5.537], [7.591, 2.205, 11.094], [8.633, 1.35, 13.564], [9.793, 2.876, 10.243], [0.802, 3.388, 10.188], [4.343, 5.45, 5.851], [0.018, 6.165, 9.284], [6.513, 5.664, 10.696], [7.571, 4.559, 10.198], [1.596, 8.184, 11.563], [5.551, 5.172, 11.933], [3.307, 5.327, 10.513], [5.179, 7.49, 16.095], [1.712, 0.873, 5.472], [0.391, 7.251, 12.116], [0.836, 3.693, 14.154], [3.749, 3.196, 21.649], [9.212, 9.865, 13.105], [5.616, 2.652, 16.476], [8.95, 8.442, 23.604], [6.556, 1.803, 18.128], [10.246, 3.191, 23.232], [2.335, 8.443, 22.131], [4.998, 3.191, 23.234], [6.47, 10.191, 21.842], [9.364, 1.518, 15.797], [5.409, 4.834, 15.119], [8.999, 6.69, 21.646], [3.826, 3.718, 15.778], [8.949, 1.444, 23.604], [10.246, 6.69, 23.232], [10.248, 10.19, 23.233], [7.583, 1.441, 22.128], [3.547, 3.105, 19.447], [5.559, 5.819, 18.612], [9.246, 3.07, 19.503], [8.397, 7.187, 17.655], [8.998, 10.19, 21.647], [3.7, 8.444, 23.607], [9.038, 6.827, 19.454], [2.902, 3.153, 17.574], [3.7, 4.948, 23.608], [2.334, 4.944, 22.132], [9.284, 7.551, 16.004], [4.851, 1.0, 18.773], [0.891, 4.941, 23.654], [3.7, 1.444, 23.606], [8.95, 4.943, 23.605], [1.221, 6.693, 21.843], [7.696, 5.093, 20.038], [9.0, 3.192, 21.646], [6.143, 8.44, 23.652], [4.93, 8.537, 19.316], [6.472, 3.191, 21.843], [10.046, 0.773, 19.418], [4.998, 10.19, 23.233], [9.553, 4.519, 14.734], [2.476, 8.329, 20.073], [6.142, 1.441, 23.655], [7.987, 8.575, 20.058], [1.221, 3.192, 21.845], [1.221, 10.193, 21.844], [7.584, 4.941, 22.128], [0.598, 0.994, 16.85], [2.333, 1.443, 22.132], [3.938, 6.835, 19.388], [2.07, 10.088, 18.327], [7.583, 8.442, 22.129], [3.742, 10.054, 19.542], [10.098, 10.203, 14.972], [0.616, 2.912, 18.795], [3.749, 10.192, 21.648], [4.997, 6.69, 23.232], [6.47, 6.691, 21.842], [3.75, 6.694, 21.648], [10.418, 8.366, 19.483], [2.606, 9.566, 15.547], [0.892, 8.442, 23.656], [5.538, 3.398, 19.307], [8.123, 6.02, 14.998], [0.984, 4.522, 17.376], [2.855, 4.934, 19.886], [2.464, 5.092, 16.048], [0.892, 1.441, 23.656], [2.643, 7.201, 17.859], [6.142, 4.94, 23.654], [8.156, 3.194, 15.374], [10.444, 5.882, 16.048], [3.845, 2.439, 14.282], [3.213, 7.64, 15.421], [9.341, 9.758, 19.934], [1.076, 1.147, 18.598], [10.164, 5.194, 18.925], [7.772, 8.58, 14.982], [0.412, 8.509, 16.905], [7.699, 1.711, 19.909], [0.784, 5.909, 12.941], [1.42, 8.404, 18.488], [7.664, 3.68, 18.106], [8.03, 0.946, 17.069], [6.487, 3.455, 15.145], [2.458, 1.446, 19.99], [4.265, 9.602, 12.517], [6.358, 2.721, 13.45], [1.006, 9.97, 16.093], [6.398, 7.148, 14.419], [4.298, 8.296, 13.764], [4.305, 2.938, 11.733], [10.274, 3.341, 16.373]]}, "structure_after_r2SCAN": {"cell_angstrom": [10.5, 10.5, 29.0], "elements": "O Si O Si O O O O O O Si O Si O O O O Si O Si O O O Si O O Si O O O O Si Si Si O O Si O Si O O O O O O O Si Si Si O Si O Si Si O Si O O O O Si O Si Si O O O O O O Si O O Hf O O Hf Hf Hf Hf O Hf O O Hf O Hf Hf Hf Hf O Hf O O O Hf O O Hf Hf O O O O O O O O O O O Hf Hf O O O O O Hf O Hf Hf O Hf Hf O O O Hf O O O O O O O Hf O O O O O O O O Po Al Al O O O O O Al O O Al O Al O Al Po O O O", "tags": "011100111010010010100100011001100000111000110001110100000111101111111011211212222112122221111221122112222122121211212221211211122221121111121211111111111111111111111", "positions_angstrom": [[3.092, 1.121, 7.71], [1.549, 4.496, 12.964], [5.533, 5.993, 9.454], [6.757, 8.607, 11.088], [2.183, 6.984, 5.919], [3.866, 6.94, 7.959], [1.771, 2.368, 9.481], [0.107, 10.33, 11.788], [5.27, 0.681, 12.817], [9.058, 6.115, 8.628], [1.588, 9.856, 11.295], [5.565, 9.463, 7.552], [1.804, 0.98, 8.675], [10.182, 6.946, 10.731], [3.583, 2.873, 5.896], [0.832, 9.074, 6.557], [0.771, 4.84, 9.504], [8.568, 6.41, 7.118], [1.799, 10.222, 9.708], [7.041, 9.083, 8.113], [3.903, 4.361, 8.193], [8.763, 4.117, 12.84], [1.005, 6.893, 8.23], [4.42, 4.039, 6.679], [9.868, 6.897, 6.228], [7.213, 7.034, 11.26], [7.989, 2.719, 12.643], [9.535, 0.22, 5.549], [8.294, 2.97, 8.178], [1.417, 3.565, 11.681], [7.594, 9.37, 12.23], [8.001, 0.454, 6.082], [0.483, 0.132, 6.284], [3.167, 1.306, 6.105], [6.786, 10.088, 5.344], [8.024, 4.979, 6.495], [4.077, 4.632, 11.767], [10.072, 8.086, 13.316], [6.825, 5.099, 18.778], [7.524, 7.674, 7.359], [7.779, 2.079, 5.903], [0.487, 0.898, 7.731], [7.302, 9.052, 9.657], [2.802, 10.436, 12.134], [7.997, 10.326, 7.611], [5.934, 3.531, 6.885], [3.774, 6.914, 6.315], [8.273, 3.171, 9.839], [4.915, 2.194, 13.005], [5.193, 8.855, 11.187], [7.532, 3.424, 6.827], [3.13, 4.935, 13.078], [3.947, 5.738, 9.066], [5.308, 9.598, 5.954], [4.627, 8.132, 5.603], [0.841, 7.464, 6.706], [4.285, 0.281, 5.537], [7.62, 2.276, 11.096], [8.734, 1.524, 13.519], [9.805, 2.899, 10.228], [0.815, 3.405, 10.206], [4.343, 5.45, 5.851], [0.003, 6.233, 9.315], [6.523, 5.7, 10.681], [7.582, 4.598, 10.181], [1.655, 8.221, 11.632], [5.557, 5.26, 11.933], [3.298, 5.375, 10.515], [5.388, 7.866, 16.026], [1.712, 0.873, 5.472], [0.399, 7.331, 12.134], [0.876, 3.769, 14.203], [4.035, 3.692, 21.493], [9.216, 10.006, 13.146], [5.776, 3.041, 16.389], [9.235, 8.939, 23.447], [6.798, 2.258, 17.996], [10.532, 3.688, 23.075], [2.621, 8.94, 21.974], [5.284, 3.688, 23.077], [6.756, 10.688, 21.685], [9.568, 1.87, 15.674], [5.536, 5.144, 14.946], [9.284, 7.187, 21.489], [3.967, 4.038, 15.63], [9.235, 1.941, 23.447], [10.532, 7.187, 23.075], [10.533, 10.687, 23.076], [7.869, 1.938, 21.972], [3.807, 3.582, 19.304], [5.848, 6.315, 18.464], [9.502, 3.522, 19.334], [8.682, 7.652, 17.478], [9.284, 10.687, 21.49], [3.986, 8.941, 23.45], [9.287, 7.329, 19.283], [3.108, 3.536, 17.449], [3.986, 5.445, 23.451], [2.62, 5.441, 21.976], [9.574, 7.954, 15.803], [5.106, 1.506, 18.707], [1.176, 5.438, 23.497], [3.986, 1.941, 23.45], [9.236, 5.44, 23.448], [1.507, 7.19, 21.686], [7.966, 5.571, 19.873], [9.286, 3.688, 21.489], [6.429, 8.937, 23.495], [5.202, 9.033, 19.204], [6.757, 3.688, 21.686], [10.299, 1.275, 19.24], [5.283, 10.687, 23.076], [9.642, 4.859, 14.65], [2.742, 8.805, 19.918], [6.428, 1.938, 23.498], [8.25, 9.074, 19.896], [1.507, 3.688, 21.688], [1.507, 10.69, 21.687], [7.87, 5.438, 21.972], [0.842, 1.418, 16.668], [2.619, 1.939, 21.976], [4.24, 7.318, 19.252], [2.319, 10.557, 18.16], [7.869, 8.939, 21.972], [3.997, 10.539, 19.395], [10.26, 10.432, 14.937], [0.9, 3.39, 18.698], [4.035, 10.689, 21.492], [5.283, 7.187, 23.075], [6.756, 7.188, 21.685], [4.036, 7.191, 21.491], [10.683, 8.862, 19.35], [2.833, 9.886, 15.406], [1.178, 8.938, 23.499], [5.789, 3.898, 19.156], [8.255, 6.366, 14.964], [1.161, 4.937, 17.24], [3.142, 5.428, 19.73], [2.673, 5.487, 15.932], [1.178, 1.937, 23.499], [2.962, 7.699, 17.711], [6.428, 5.437, 23.497], [8.279, 3.484, 15.247], [10.666, 6.252, 15.85], [3.994, 2.606, 14.266], [3.398, 7.951, 15.392], [9.599, 10.257, 19.77], [1.349, 1.633, 18.426], [10.441, 5.704, 18.772], [7.977, 8.963, 14.851], [0.707, 8.856, 16.791], [7.961, 2.19, 19.765], [0.708, 5.903, 12.889], [1.691, 8.861, 18.366], [7.905, 4.137, 17.947], [8.262, 1.33, 16.978], [6.617, 3.768, 15.014], [2.712, 1.913, 19.842], [4.361, 9.751, 12.431], [6.455, 2.889, 13.404], [1.251, 10.345, 15.98], [6.56, 7.508, 14.355], [4.482, 8.48, 13.683], [4.35, 3.028, 11.705], [10.3, 3.768, 16.406]]}, "run_times": ["melt and quench of 2 cells with the learned potential PET-MAD, 64 runs (165 atoms): 3,810 to 7,407 s each on 4 vCPUs (AMD EPYC).", "r²SCAN relaxation, 127 runs (165 atoms): 298 to 1,766 s each on 16 vCPUs (AMD EPYC, Intel Xeon).", "HSE06 single point, 4 runs (165 atoms): 636 to 881 s each on 16 vCPUs (AMD EPYC, Intel Xeon)."]}